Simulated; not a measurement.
{"formula": "Rh4PtGa", "space_group": "Cmmm", "property": "Bader charges", "method": {"name": "r²SCAN, with Bader's analysis of the density", "program": "our DFT code", "known_error": "In our tests on over 100 crystals, our DFT code's and VASP's mean charges of an element differed by 0.01 e in the median, and by about 0.3 e at most, in perchlorates, where our DFT code's match a calculation with all the electrons."}, "notes": ["A Bader charge is not an oxidation state: in a salt it's usually smaller, and in an alloy it also counts how the atoms share the space.", "Our own script averages the atoms' charges, and gives any maximum of the density on a bond between two like atoms of a non-metal or metalloid to those atoms.", "Electrons between the atoms, as in an electride, count as an atom's unless the density has a maximum there.", "The values leave out spin–orbit coupling."], "values": {"mean_charges_e": {"Rh": -0.06, "Pt": -0.56, "Ga": 0.79}, "mean_basin_volumes_Å3": {"Rh": 14.2, "Pt": 16.9, "Ga": 10.6}}, "structure": {"cell": {"a": 3.822, "b": 11.427, "c": 3.854}, "sites": [["Rh", "4i", 0, 0.3294, 0], ["Rh", "4j", 0, 0.1666, 0.5], ["Pt", "2a", 0, 0, 0], ["Ga", "2c", 0.5, 0, 0.5]], "relaxed_in": "r²SCAN", "starting_structure": "a calculated one from the Alexandria database"}, "ground_state": {"method": "r²SCAN", "program": "our DFT code", "energy_above_hull_meV_per_atom": 41, "magnetic_order": "none"}, "run_times": {"this_property": ["Our DFT code, r²SCAN single point with Bader charges (6 atoms, 972 k-points): 25 s on 4 vCPUs (AMD EPYC)."]}}